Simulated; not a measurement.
{"formula": "LiNbOsGe", "space_group": "F-43m", "property": "Mössbauer parameters", "of": {"nucleus": "189Os"}, "method": {"name": "r²SCAN", "program": "dft", "known_error": "In our tests its isomer shifts missed 5 measured ones by 0.18 mm/s on average, of a range of 5.3."}, "notes": ["The parameters are for atoms at rest. They are calculated with harder PAW data than usual. Velocities are for the γ ray of 36.2 keV.", "The isomer shift is against a source of ¹⁸⁹Ir, from the density at the nucleus by a straight line that is fitted to the measured shifts of 5 sites. So few sites, none of them in an alloy, make the known error itself unsure, and three of them are complex ions, which we calculated in salts of our own choice.", "The values leave out spin–orbit coupling.", "The remaining notes are on the crystal's structure and ground state.", "In an intermetallic compound, boride, carbide or silicide of a transition metal, the gap in r²SCAN can be too wide as well as too narrow."], "structure": {"cell": {"a": 6.117}, "sites": [["Li", "4a", 0, 0, 0], ["Nb", "4c", 0.25, 0.25, 0.25], ["Os", "4b", 0.5, 0.5, 0.5], ["Ge", "4d", 0.75, 0.75, 0.75]], "relaxed_in": "r²SCAN", "starting_structure": "a calculated one from the Alexandria database"}, "values": {"sites": {"Os": {"isomer_shift_mm_per_s": -0.34, "quadrupole_coupling_mm_per_s": 0}}}, "ground_state": {"method": "r²SCAN", "program": "dft", "energy_above_hull_meV_per_atom": 0, "magnetic_order": "none"}, "notes_on_the_results": {"notes": ["By Löwdin's projections, Os's d orbitals hold 7.17 electrons. These counts move charge from anions to cations, so they compare only between sites with like neighbours, and to about 0.03 electron."]}, "run_times": {"this_property": ["r²SCAN single point with electric field gradients (4 atoms, 9×9×9 k-mesh, 800 eV cutoff): 10 s on 4 vCPUs (Intel Xeon).", "r²SCAN single point (4 atoms, 9×9×9 k-mesh): 6 s on 4 vCPUs (Intel Xeon).", "Together these used 64 vCPU-seconds."]}}